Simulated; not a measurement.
{"formula": "Sc4CPS2", "space_group": "P2/m", "property": "Bader charges", "method": {"name": "r²SCAN, with Bader's analysis of the density", "program": "our DFT code", "known_error": "In our tests on over 100 crystals, our DFT code's and VASP's mean charges of an element differed by 0.01 e in the median, and by about 0.3 e at most, in perchlorates, where our DFT code's match a calculation with all the electrons."}, "notes": ["Sites are numbered by element in the order of the structure's list, and are given only where an element's atoms differ by 0.05 e or more.", "A Bader charge is not an oxidation state: in a salt it's usually smaller, and in an alloy it also counts how the atoms share the space.", "Our own script averages the atoms' charges, and gives any maximum of the density on a bond between two like atoms of a non-metal or metalloid to those atoms.", "Electrons between the atoms, as in an electride, count as an atom's unless the density has a maximum there."], "structure": {"cell": {"a": 6.276, "b": 3.582, "c": 6.329, "beta": 109.06}, "sites": [["Sc", "2m", 0.2338, 0, 0.7742], ["Sc", "2n", 0.2206, 0.5, 0.2169], ["C", "1a", 0, 0, 0], ["P", "1e", 0.5, 0.5, 0], ["S", "1f", 0, 0.5, 0.5], ["S", "1g", 0.5, 0, 0.5]], "relaxed_in": "r²SCAN", "starting_structure": "a calculated one from the Alexandria database"}, "values": {"mean_charges_e": {"Sc": 1.73, "C": -2.2, "P": -1.81, "S": -1.45}, "charges_of_unlike_sites_e": {"S1": -1.48, "S2": -1.42}, "mean_basin_volumes_Å3": {"Sc": 10.2, "C": 19.4, "P": 25.0, "S": 24.7}}, "ground_state": {"method": "r²SCAN", "program": "our DFT code", "energy_above_hull_meV_per_atom": 37, "magnetic_order": "none"}, "run_times": {"this_property": ["Our DFT code, r²SCAN single point with Bader charges (8 atoms, 686 k-points): 11 s on 16 vCPUs (AMD EPYC)."]}}